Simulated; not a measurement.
{"formula": "CsAcPdO3", "space_group": "C2/m", "property": "Bader charges", "method": {"name": "r²SCAN, with Bader's analysis of the density", "program": "our DFT code", "known_error": "In our tests on over 100 crystals, our DFT code's and VASP's mean charges of an element differed by 0.01 e in the median, and by about 0.3 e at most, in perchlorates, where our DFT code's match a calculation with all the electrons."}, "notes": ["Sites are numbered by element in the order of the structure's list, and are given only where an element's atoms differ by 0.05 e or more.", "A Bader charge is not an oxidation state: in a salt it's usually smaller, and in an alloy it also counts how the atoms share the space.", "Our own script averages the atoms' charges, and gives any maximum of the density on a bond between two like atoms of a non-metal or metalloid to those atoms.", "The values leave out spin–orbit coupling."], "caution": "The crystal's structure or ground state is in some doubt; see the notes after the results.", "structure": {"cell": {"a": 13.957, "b": 4.062, "c": 8.294, "beta": 105.17}, "sites": [["Cs", "4i", 0.139, 0, 0.0625], ["Pd", "4i", 0.4906, 0, 0.7073], ["Ac", "4i", 0.1494, 0, 0.5796], ["O", "4i", 0.0086, 0, 0.3204], ["O", "4i", 0.3361, 0, 0.6229], ["O", "4i", 0.3577, 0, 0.2326]], "relaxed_in": "r²SCAN", "starting_structure": "a calculated one from the Alexandria database"}, "values": {"mean_charges_e": {"Cs": 0.81, "Pd": 0.73, "Ac": 2.22, "O": -1.25}, "charges_of_unlike_sites_e": {"O1": -1.18, "O2": -1.31, "O3": -1.27}, "mean_basin_volumes_Å3": {"Cs": 32.6, "Pd": 17.6, "Ac": 21.4, "O": 13.9}}, "ground_state": {"method": "r²SCAN", "program": "our DFT code", "energy_above_hull_meV_per_atom": 0, "magnetic_order": "none"}, "notes_on_the_results": {"notes": ["The remaining notes are on the crystal's structure and ground state.", "In r²SCAN, a gap as narrow as this crystal's is often half the real one, or less."]}, "run_times": {"this_property": ["Our DFT code, r²SCAN single point with Bader charges (12 atoms, 200 k-points): 62 s on 4 vCPUs (Intel Xeon)."]}}